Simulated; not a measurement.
{"formula": "Y4BTe3", "space_group": "Cmmm", "property": "orbital make-up of the electronic states", "method": {"name": "r²SCAN+rVV10, with Löwdin's projections of the states", "program": "our DFT code", "known_error": "In our tests on 61 crystals, our DFT code and VASP agreed within 0.05 eV on a centre and 1 point on a share nine times in ten, but another choice of orbitals often changes a share by 10 to 60% of itself, and typically moves a centre by 0.1 eV, or by 0.3 for an early metal's d and 0.7 for a metal's p."}, "notes": ["Our DFT code projects the states on free atoms' orbitals, made orthogonal by Löwdin's method, and our own script averages over energy, so counts and shares are approximate.", "A shell's centre is the mean energy of the middle 80% of its filled states, over all its element's atoms, and its marks are the means around their 10% and 90% points. Its count includes its share of the bonds, so a formally empty shell has one too.", "Energies are from the Fermi level, and states are counted down to −17 eV. A shell may have gaps between its marks, so its centre is a mean and needn't be a level. Weight in a distant band can pull a mark far out, and the centre too.", "Densities of states are of both spins, and are converged to about 5%, except beside narrow peaks and in dips. Those at the Fermi level are averaged over about 0.1 eV, so beside a steep edge they take in its tail.", "The rest of the states lies in shells that aren't named, such as most elements' outer s, or in no orbital, as between the atoms. Most metals' empty p shells aren't projected on, so their neighbours' counts and shares take in part of that weight.", "The d shell of Y is wide enough to take in part of the neighbours' states, so its weight in the filled states and at the Fermi level can be too high.", "These states are calculated without spin–orbit coupling, which would split Te 5p."], "structure": {"cell": {"a": 8.624, "b": 12.046, "c": 4.138}, "sites": [["Y", "4g", 0.2924, 0, 0], ["Y", "4j", 0, 0.2832, 0.5], ["B", "2c", 0.5, 0, 0.5], ["Te", "2d", 0, 0, 0.5], ["Te", "4e", 0.25, 0.25, 0]], "relaxed_in": "r²SCAN+rVV10", "starting_structure": "a calculated one from the Alexandria database"}, "values": {"filled_shells": {"Y 4d": {"electrons_per_atom": 2.0, "centre_eV": -2.82, "lower_mark_eV": null, "upper_mark_eV": -0.6}, "B 2p": {"electrons_per_atom": 2.7, "centre_eV": -1.17, "lower_mark_eV": -2.1, "upper_mark_eV": -0.7}, "Te 5s": {"electrons_per_atom": 1.6, "centre_eV": -12.23, "lower_mark_eV": -12.9, "upper_mark_eV": -11.2}, "Te 5p": {"electrons_per_atom": 4.6, "centre_eV": -3.86, "lower_mark_eV": -5.2, "upper_mark_eV": -2.3}}, "states_at_the_fermi_level_per_eV_per_atom": 0.29, "mean_states_per_eV_per_atom_in_ranges_from_the_fermi_level": {"−1.5 to 0 eV": 0.51, "−0.3 to 0 eV": 0.26, "0 to 0.3 eV": 0.37, "0 to 1.5 eV": 0.42}, "shares_at_the_fermi_level_percent": {"Y 4d": 81, "Te 5p": 8, "B 2p": 6, "the rest": 5}, "states_at_the_fermi_level_per_eV_per_atom_of_its_element": {"Y 4d": 0.47, "B 2p": 0.15, "Te 5s": 0.002, "Te 5p": 0.06}}, "ground_state": {"method": "r²SCAN+rVV10", "program": "our DFT code", "energy_above_hull_meV_per_atom": 43, "magnetic_order": "none"}, "notes_on_the_results": {"notes": ["Part of Y 4d lies far down, among the s bands, which pull its lower mark down to −7.9 eV, so that isn't given as a value.", "Within 1.5 eV of the Fermi level the density of states, per eV and atom and averaged over about 0.1 eV, is highest (0.97) at −0.90 eV. It stays above half of that from −1.53 to −0.73 eV, which reaches beyond those 1.5 eV. Within 1.5 eV of the Fermi level it is lowest (0.12) at −0.50 eV."]}, "run_times": {"this_property": ["Our DFT code, r²SCAN+rVV10 single point with density of states (8 atoms, 225 k-points, 1,600-point k-mesh for the density of states): 22 s on 16 vCPUs (AMD EPYC)."]}}